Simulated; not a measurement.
{"formula": "Ba3In2Ge2", "space_group": "Immm", "property": "optical response and colour of a metal", "method": {"name": "r²SCAN", "program": "dft", "known_error": "In our tests on 21 metals, its reflectance near 633 nm missed the measured one by 4 percentage points in the median, but by 19 to 28 in copper, TiN and AuAl₂, and in an earlier test by 38 in VN."}, "notes": ["The spectrum is that of independent particles, without local fields or spin–orbit coupling. The free electrons' damping isn't calculated, but taken as 0.1 eV. The transitions between bands are smeared by 0.1 eV, and their lifetimes, which would smooth peaks and dips, are left out.", "A reflectance is a flat surface's at normal incidence, and the colour is that of its mirror reflection in daylight. They and ε are means over polarisations. The film is free-standing and has that mean ε, and the sunlight is AM1.5G. The sphere is far smaller than the wavelength, and a value for a range is a mean over photon energy.", "The lowest plasmon is taken as the first energy at which ε₁ rises through zero with an ε₂ under 2, or under 5 if that zero is sharp. The strongest peak of energy loss can lie far higher. Over 8 eV ε₁ often grazes zero, so the plasmon can be many eV wide, and another zero could have counted. Its energy hasn't been tested against measurement."], "structure": {"cell": {"a": 4.515, "b": 5.177, "c": 20.756}, "sites": [["Ba", "2a", 0, 0, 0], ["Ba", "4j", 0.5, 0, 0.1854], ["In", "4i", 0, 0, 0.4324], ["Ge", "4j", 0.5, 0, 0.3574]], "relaxed_in": "r²SCAN", "starting_structure": "a calculated one from the Alexandria database"}, "values": {"unscreened_plasma_energy_of_free_electrons_eV": 2.04, "least_unscreened_plasma_energy_over_polarisations_eV": 0.65, "polarisation_of_plasmon_and_onset": "along a", "lowest_plasmon_eV": 10.0, "interband_onset_eV": 0.37, "reflectance_percent": {"450 nm": 46, "550 nm": 44, "633 nm": 43, "650 nm": 44}, "permittivity_at_633_nm": {"ε1": 8.6, "ε2": 15}, "interband_ε2": {"0.5 eV": 7.5, "0.75 eV": 8.9, "1 eV": 12, "1.25 eV": 13, "1.5 eV": 12, "2 eV": 15, "3 eV": 12, "5 eV": 5.1}, "colour_CIELAB": {"L*": 72, "a*": -1, "b*": -2, "C*": 2}, "sunlight_absorbed_by_an_opaque_piece_percent": 58, "daylight_through_a_10_nm_film_percent": 28, "width_of_hyperbolic_range_eV": 0.2, "absorption_of_a_small_sphere_in_water_um2_per_um3": {"400 to 700 nm": 13, "700 to 1350 nm": 4.5}, "mean_interband_ε2_from_800_to_2500_nm": 11}, "ground_state": {"method": "r²SCAN", "program": "dft", "energy_above_hull_meV_per_atom": 32, "magnetic_order": "none"}, "notes_on_the_results": {"notes": ["The free electrons' plasma energy is 2.04 eV (2.8 along a, 2.1 along b and 0.7 along c). The plasmon is given for light polarised along a, where the crystal conducts best. That polarisation's ε₁ first rises through zero at 0.56 eV, but with an ε₂ of 5.8 that is too damped to count as a plasmon. The lowest zero that is sharp, or has little loss, is the plasmon at 10.00 eV.", "Up to 8 eV, the mean ε₂ of the transitions between bands has a local peak of 16 at 2.3 eV. For light polarised along a, the ε₂ of the transitions between bands first reaches 1 at 0.37 eV. A clear window, in which it stays under 1 just above the plasmon, is looked for only where the plasmon lies under 5 eV.", "At 633 nm, by axis, ε is 13 + 21i along a, 8.4 + 7.9i along b and 4.3 + 17i along c. Depending on the polarisation, it reflects 50% along a, 33% along b and 48% along c, a contrast of 17 points.", "The absorption of a small sphere of it in water has no strong, clear peak between 0.5 and 5 eV, but rises to 96 μm² per μm³ by 5 eV. The sphere's plasmon needs ε₁ near −3.5 and a small ε₂.", "From 0.3 eV, the lowest energy that is looked at, to 0.50 eV the crystal is hyperbolic: ε₁ is negative for one polarisation and positive for another, and in both larger in size than ε₂. The loss matters least at 0.32 eV, where ε is −48 + 22i along a, −16 + 31i along b and 27 + 5.6i along c. Its upper end is set by the negative ε₁, and just beyond it ε is −6.2 + 7.0i along a."]}, "run_times": {"this_property": ["r²SCAN single point with independent-particle optics (7 atoms, 336 k-points, 84-point k-mesh for the optics, 123 bands, k·p interpolation between the k-points): 74 s on 4 vCPUs (AMD EPYC)."]}}